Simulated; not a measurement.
{"formula": "LaIn2S4", "space_group": "Cmcm", "property": "band gap", "method": {"name": "HSE06, without phonons or spin–orbit coupling, but for the values that name the coupling", "program": "dft", "known_error": "In our tests HSE06 closed several narrow gaps, of up to 0.3 eV, and an optical one of 0.75 eV. A zero can also be false where the real crystal has a lower symmetry."}, "notes": ["The calculation keeps the crystal's symmetry, so it could miss a gap that needs orbitals or charges to order, or atoms to pair."], "structure": {"cell": {"a": 3.962, "b": 12.697, "c": 12.954}, "sites": [["La", "4c", 0, 0.1126, 0.25], ["In", "8f", 0, 0.3692, 0.0634], ["S", "4a", 0, 0, 0], ["S", "4c", 0, 0.4471, 0.25], ["S", "8f", 0, 0.2772, 0.6174]], "relaxed_in": "r²SCAN", "starting_structure": "a calculated one from the Alexandria database"}, "values": {"band_gap_eV": 0.0, "band_gap_with_spin_orbit_eV": 0.0}, "ground_state": {"method": "r²SCAN", "program": "dft", "energy_above_hull_meV_per_atom": 83, "band_gap_eV": 0.0, "magnetic_order": "none"}, "notes_on_the_results": {"notes": ["When HSE06 is made self-consistent with spin–orbit coupling, there is still no gap."]}, "run_times": {"this_property": ["HSE06 single point with band energies (14 atoms, 81 k-points, bands at 9 k-points): 30 s on 16 vCPUs (AMD EPYC).", "r²SCAN+SOC single point with band energies (14 atoms, 80 k-points, with a search for the band edges over many further k-points): 35 s on 16 vCPUs (AMD EPYC).", "HSE06+SOC single point with band energies (14 atoms, 81 k-points, bands at 5 k-points): 2.9 min on 32 vCPUs (AMD EPYC).", "Together these used 1.8 vCPU-hours."]}}